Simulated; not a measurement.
{"formula": "Cs3Sb", "space_group": "Fm-3m", "property": "dielectric response", "method": {"name": "r²SCAN perturbation theory for the field, and r²SCAN+rVV10 finite displacements for the vibrations, at 0 K", "program": "dft", "known_error": "In our tests against measurements, in r²SCAN, electronic permittivities of main-group and closed-shell compounds were typically 4% too high (65 crystals), and static ones under 20 were 4% off (85, mostly measured at room temperature)."}, "notes": ["In our tests on crystals that have gaps under 1.5 eV and no Pb or Bi, the electronic permittivity was up to 40% off.", "The indices and the reflectance, at normal incidence, hold well below the gap and above the vibrations, and the polarisability is by Clausius and Mossotti's relation.", "Tensors have x along a and y in the plane of a and b, and a Born tensor is that of the atom at its site's listed position, with a row for each direction of the field. An element's sites are numbered in the structure's order.", "The listed frequencies are harmonic, at Γ and transverse, with each degenerate set given once. Stability away from Γ wasn't calculated.", "The values leave out spin–orbit coupling.", "The remaining notes are on the crystal's structure and ground state.", "The gap in r²SCAN+rVV10 is typically 20 to 30% too narrow, by our tests.", "With spin–orbit coupling a gap in r²SCAN+rVV10 is usually too narrow, so it needn't be nearer the real one than the gap without."], "caution": "Some of these results are doubtful; see the notes after them.", "values": {"static_permittivity": 16.1, "electronic_permittivity": 6.63, "ionic_permittivity": 9.47, "refractive_index": 2.57, "principal_refractive_indices": [2.574, 2.574, 2.574], "birefringence": 0.0, "reflectance_below_the_gap": 0.194, "electronic_polarisability_Å3_per_formula_unit": 29.2, "static_permittivity_tensor": [[16.1, 0, 0], [0, 16.1, 0], [0, 0, 16.1]], "electronic_permittivity_tensor": [[6.63, 0, 0], [0, 6.63, 0], [0, 0, 6.63]], "born_charges_e": [{"site": "Cs1", "mean": 1.41}, {"site": "Cs2", "mean": 0.87}, {"site": "Sb", "mean": -3.14}], "infrared_active_frequencies_cm-1": [46, 77], "permittivity_that_each_adds": [7.31, 2.16], "other_optical_frequencies_cm-1": [61], "highest_polar_longitudinal_frequency_cm-1": 94}, "measured": ["Measured on Cs3Sb (phase not stated): refractive index 3.81 (at 650 nm).", "Measured on Cs3Sb (phase not stated): refractive index 1.98 (at 405 nm).", "Measured on Cs3Sb (phase not stated): refractive index 0.378 (at 206 nm)."], "structure": {"cell": {"a": 9.084}, "sites": [["Cs", "4a", 0, 0, 0], ["Cs", "8c", 0.25, 0.25, 0.25], ["Sb", "4b", 0.5, 0.5, 0.5]], "relaxed_in": "r²SCAN+rVV10", "starting_structure": "a calculated one from the Materials Project"}, "ground_state": {"method": "r²SCAN+rVV10", "program": "dft", "energy_above_hull_meV_per_atom": 5, "magnetic_order": "none"}, "notes_on_the_results": {"notes": ["The least direct gap is only 1.48 eV in r²SCAN+rVV10, whose gaps are usually too narrow, so the electronic permittivity and the figures that grow with it may be too large. In our tests r²SCAN's ε∞ was 7% above measurement in GaAs, but 29% in Cu₂O, whose band edge has d states.", "Of the 9.47 that the ions add to the mean permittivity, 7.31 comes from the vibration at 46 cm⁻¹ (kinetic energy 68% Cs and 32% Sb) and 2.16 from that at 77 cm⁻¹ (56% Cs and 44% Sb). The polar vibrations' mean frequency, weighted by what each adds and taken over inverse squares, is 49 cm⁻¹.", "The lowest optical vibration's kinetic energy is 68% Cs and 32% Sb, and the highest one's 56% Cs and 44% Sb.", "The structure's symmetry forbids piezoelectricity.", "The remaining notes are on the crystal's structure and ground state.", "The crystal lies 5 meV per atom above another structure of this formula, one from our own calculations in space group Pmmn."]}, "run_times": {"this_property": ["r²SCAN+rVV10 finite-difference Γ-point phonons with their ground state (4 atoms, 5×5×5 k-mesh): 43 s on 4 vCPUs (Intel Xeon).", "r²SCAN DFPT permittivity and Born charges with their ground state (4 atoms, 5×5×5 k-mesh, further k-points of its own for the field's response): 17 s on 4 vCPUs (AMD EPYC).", "Together these used 4.0 vCPU-minutes."]}}